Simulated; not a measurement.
{"formula": "Ag2BeSiSe4", "space_group": "I-4", "property": "piezoelectric response", "method": {"name": "r²SCAN, from the Berry phases and stresses of strained cells, the Born charges and the vibrations at Γ, at 0 K", "program": "dft", "known_error": "In our tests of r²SCAN on three crystals like wurtzite, d₃₃ was 2 to 20% from the measured one, and a soft crystal's coefficients, or those whose electrons' and atoms' parts largely cancel, can be much further off."}, "notes": ["The coefficients are the independent ones of one domain, in Voigt's notation, with x along a and y in the plane of a and b. e is for a held strain, and d for a free crystal.", "The remaining notes are on the crystal's structure and ground state.", "r²SCAN puts Cu's and Ag's filled d levels too high, so such a compound's gap is typically 0.6 to 1.1 eV too narrow, and can close."], "caution": "Some of these results are doubtful; see the notes after them.", "structure": {"cell": {"a": 5.907, "c": 10.243}, "sites": [["Ag", "2a", 0, 0, 0], ["Ag", "2c", 0, 0.5, 0.25], ["Be", "2b", 0, 0, 0.5], ["Si", "2d", 0, 0.5, 0.75], ["Se", "8g", 0.1946, 0.2484, 0.6219]], "relaxed_in": "r²SCAN", "starting_structure": "a calculated one from the Alexandria database"}, "values": {"largest_longitudinal_e_C_per_m2": 0.25, "largest_longitudinal_d_pC_per_N": null, "largest_shear_d_pC_per_N": null, "size_of_hydrostatic_d_pC_per_N": 0.0, "largest_longitudinal_g_mV_m_per_N": 73.7, "largest_thickness_coupling_k2_percent": 0.7, "largest_shear_thickness_coupling_k2_percent": null, "largest_clamped_film_e31f_C_per_m2": 0.36, "largest_harvesting_figure_GPa": 1.6, "e_C_per_m2": {"e14": 0.32, "e15": -0.01, "e31": 0.01, "e36": -0.01}, "d_pC_per_N": null, "elastic_constants_GPa": {"C11": 88.0, "C12": 53.3, "C13": 52.9, "C33": 71.0, "C44": 19.5, "C66": 30.7, "C16": 0.1}}, "ground_state": {"method": "r²SCAN", "program": "dft", "energy_above_hull_meV_per_atom": 17, "magnetic_order": "none"}, "notes_on_the_results": {"notes": ["Strain coefficients, for a free crystal, as calculated but too unsure to count: d₁₄ = 16.7, d₁₅ = −0.5, d₃₁ = 0.2 and d₃₆ = −0.2 pC/N.", "The longitudinal e is largest in size along (x, y, z) = (0.58, 0.58, 0.58), at +0.25 C/m². Of that, −0.64 comes from the electrons with the atoms held, and +0.89 from the atoms' shifts.", "A plate's most nearly longitudinal thickness vibration has a coupling k² of up to 0.7%, with the plate's normal along (x, y, z) = (0.56, 0.56, 0.62). Along it, the static permittivity with the cell held is 9.3, and the stiffness against stretching is 92 GPa. A shear thickness vibration's k² is too unsure to count as a result, since a small error in the forces would change it by more than a quarter.", "In a film that its substrate holds in the plane, the transverse coefficient e₃₁,f, which is the charge on its faces for a stretch in the plane, is up to 0.36 C/m² in size, with the film's normal along (x, y, z) = (0.54, 0.54, 0.65). With that normal, e₃₁,f is −0.36 C/m² for a stretch along (x, y, z) = (−0.43, −0.49, 0.76), against −0.15 for one across that. Of the −0.36, +0.58 comes from the electrons with the atoms held, and −0.94 from the atoms' shifts. The harvesting figure e₃₁,f²/ε is up to 1.6 GPa, with the normal along (x, y, z) = (0.54, 0.54, 0.65), where the film's relative permittivity is 9.4.", "The strain coefficients d are too unsure to count one by one, since together they would change by more than a quarter with C₁₁, C₂₂, … C₆₆ each 1 GPa stiffer and the vibrations stiffer by their likely error. Most of that change comes from the vibrations, the lowest of which is at 28 cm⁻¹. So stiffened, the largest longitudinal d would be 4.7 pC/N and the largest shear coefficient would be 12.5 pC/N. A plate's largest voltage coefficient g is less sensitive, and is 73.7 mV m/N in size, with the field along (x, y, z) = (0.57, 0.57, 0.59). The crystal isn't polar, so an equal pressure on all sides gives no polarisation.", "Those oversensitive figures came out as follows: the shear k² 6.0%, the largest longitudinal d 6.4 pC/N and the largest shear coefficient 16.7 pC/N.", "The electrons' and the atoms' parts largely cancel, so e and the figures that follow from it are rough."]}, "run_times": {"this_property": ["r²SCAN DFPT Γ-point phonons, permittivity and Born charges with their ground state (8 atoms, 5×5×5 k-mesh, further k-points of its own for the field's response): 58 s on 16 vCPUs (AMD EPYC).", "r²SCAN single point with Berry-phase polarisation, 5 runs (8 atoms, 6×6×6 k-mesh): 42 to 82 s each on 4 vCPUs (AMD EPYC), summing to 5.1 min.", "Together these used 36 vCPU-minutes."]}}